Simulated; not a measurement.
{"formula": "Sr2Pt3ZnSi4", "space_group": "P-4m2", "property": "optical response and colour of a metal", "method": {"name": "r²SCAN", "program": "dft", "known_error": "In our tests on 21 metals, its reflectance near 633 nm missed the measured one by 4 percentage points in the median, but by 19 to 28 in copper, TiN and AuAl₂, and in an earlier test by 38 in VN."}, "notes": ["The spectrum is that of independent particles, without local fields or spin–orbit coupling. The free electrons' damping isn't calculated, but taken as 0.1 eV. The transitions between bands are smeared by 0.1 eV, and their lifetimes, which would smooth peaks and dips, are left out.", "A reflectance is a flat surface's at normal incidence, and the colour is that of its mirror reflection in daylight. They and ε are means over polarisations. The film is free-standing and has that mean ε, and the sunlight is AM1.5G. The sphere is far smaller than the wavelength, and a value for a range is a mean over photon energy.", "The lowest plasmon is taken as the first energy at which ε₁ rises through zero with an ε₂ under 2, or under 5 if that zero is sharp. The strongest peak of energy loss can lie far higher. Over 8 eV ε₁ often grazes zero, so the plasmon can be many eV wide, and another zero could have counted. Its energy hasn't been tested against measurement."], "values": {"unscreened_plasma_energy_of_free_electrons_eV": 5.01, "least_unscreened_plasma_energy_over_polarisations_eV": 3.63, "polarisation_of_plasmon_and_onset": "across c", "lowest_plasmon_eV": 15.84, "interband_onset_eV": null, "reflectance_percent": {"450 nm": 46, "550 nm": 53, "633 nm": 62, "650 nm": 62}, "permittivity_at_633_nm": {"ε1": -8.0, "ε2": 13}, "interband_ε2": {"0.5 eV": 59, "0.75 eV": 42, "1 eV": 22, "1.25 eV": 22, "1.5 eV": 20, "2 eV": 12, "3 eV": 8.0, "5 eV": 7.3}, "plasmonic_quality_−ε1/ε2_at_633_nm": 0.63, "colour_CIELAB": {"L*": 79, "a*": 3, "b*": 9, "C*": 9}, "sunlight_absorbed_by_an_opaque_piece_percent": 38, "daylight_through_a_10_nm_film_percent": 38, "width_of_hyperbolic_range_eV": 0.0, "absorption_of_a_small_sphere_in_water_um2_per_um3": {"400 to 700 nm": 27, "700 to 1350 nm": 6.0}, "mean_interband_ε2_from_800_to_2500_nm": 30}, "structure": {"cell": {"a": 4.281, "c": 10.04}, "sites": [["Sr", "2g", 0, 0.5, 0.251], ["Pt", "1a", 0, 0, 0], ["Pt", "2g", 0, 0.5, 0.6188], ["Zn", "1b", 0.5, 0.5, 0], ["Si", "1c", 0.5, 0.5, 0.5], ["Si", "1d", 0, 0, 0.5], ["Si", "2g", 0, 0.5, 0.8655]], "relaxed_in": "r²SCAN", "starting_structure": "a calculated one from the Alexandria database"}, "ground_state": {"method": "r²SCAN", "program": "dft", "energy_above_hull_meV_per_atom": 9, "magnetic_order": "none"}, "notes_on_the_results": {"notes": ["The free electrons' plasma energy is 5.01 eV (5.6 across c and 3.6 along c). The plasmon is given for light polarised across c, where the crystal conducts best. That polarisation's ε₁ first rises through zero at 3.84 eV, but with an ε₂ of 5.5 that is too damped to count as a plasmon. The lowest zero that is sharp, or has little loss, is the plasmon at 15.84 eV.", "Up to 8 eV, the mean ε₂ of the transitions between bands has a local peak of 7.4 at 5.1 eV. For light polarised across c, the ε₂ of the transitions between bands is already over 1 at 0.3 eV, the lowest energy that is looked at, so no onset is given. A clear window, in which it stays under 1 just above the plasmon, is looked for only where the plasmon lies under 5 eV.", "At 633 nm, depending on the polarisation, it reflects 59% across c and 68% along c, a contrast of 9 points.", "The absorption of a small sphere of it in water has no strong, clear peak between 0.5 and 5 eV. The sphere's plasmon needs ε₁ near −3.5 and a small ε₂.", "From 5.21 eV to 7.13 eV, ε₁ is negative for one polarisation and positive for another, and that is the widest of several such stretches. But to count as hyperbolic it has to be larger in size than ε₂ in both, and no such range is 0.05 eV wide. Within that stretch it comes nearest at 6.02 eV, where ε is 0.76 + 6.6i across c and −0.73 + 6.5i along c."]}, "run_times": {"this_property": ["r²SCAN single point with independent-particle optics (10 atoms, 294 k-points, 79 empty bands, k·p interpolation between the k-points): 21 min on 4 vCPUs (AMD EPYC)."]}}